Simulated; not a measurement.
{"material": "amorphous Ta₅₆Si₃₄Hf₁₀ oxide", "family": "amorphous high-κ oxides", "design": {"base": "Ta", "second": "Si", "second_percent": 34, "third": "Hf", "third_percent": 10, "fourth": null, "fourth_percent": 0, "nitrogen": 0}, "nominal_atomic_percent": {"Hf": 3.05, "O": 69.51, "Si": 10.37, "Ta": 17.07}, "method": "One cell of this glass, which learned potentials quenched from the melt and DFT then relaxed. One cell's values scatter about the glass's. Springs kept the hot anions from pairing. So fast a quench leaves more disorder than a real glass has, and the composition may really crystallise or unmix. VASP then calculated the cells in r²SCAN+rVV10 at one k-point, without spin. A cell counts as relaxed if no force is over 0.15 eV/Å. A learned potential proposes how the ions follow a strain or a field, and directions in which it slides are pinned. That can leave one cell's modulus a fifth too high. The moduli are Voigt's averages, an upper bound. Neighbours are counted within 1.32 times the cation's usual distance to its three nearest anions, and their means are over the cations. The mean bond length averages each kind of bond's median. The formation energy is from the elements' crystals and molecules, whose runs had their own cutoff and k-meshes, with no correction. The electrons' responses are plain r²SCAN's. The spectrum is of independent electrons on a finer mesh, with the empty bands raised by HSE06's shift. Tauc's line is fitted where α is 30,000 to 200,000 per cm, and no gap is given where it ends well below the cells' lowest transitions. The index is at 633 nm, from ε∞ in a finite field, with that spectrum's dispersion.", "check_against_measurements": {"summary": "Against measurements on dense films and bulk glasses of oxides and oxynitrides, this method's mean error, and its root-mean-square error in a change, were: density 1% low and 5% (45 cases); Young's modulus 18% low and 21% (29 cases); index 1% high and 3% (34 cases); dielectric constant κ 3% low and 37% (76 cases); Tauc gap 13% low and 23% (31 cases, and 1 with no value). Over amorphous materials of all sorts, they were 1% high and 2% for 50 bond lengths, and 1% high and 13% for 53 coordination numbers. No formation energy or thermal conductivity was compared.", "properties": {"density": {"bar": "met", "least_change_taken_as_resolved": "12%"}, "Young's modulus": {"bar": "missed, with an error in a change of 21% (23% among films), against a bar of 11% and 64% for predicting no change", "least_change_taken_as_resolved": "26%"}, "refractive index": {"bar": "missed, with an error in a change of 4.1% among films, against a bar of 3.5% and 19% for predicting no change", "least_change_taken_as_resolved": "7%"}, "dielectric constant κ": {"bar": "missed, with an error in a change of 37% (45% among films), against a bar of 15% and 90% for predicting no change", "least_change_taken_as_resolved": "57%"}, "Tauc gap": {"bar": "missed, with an error in a change of 23%, against a bar of 9% and 39% for predicting no change", "least_change_taken_as_resolved": "26%"}, "mean bond length": {"bar": "missed, with an error in a change of 2.7% among films, against a bar of 2% and 22% for predicting no change", "least_change_taken_as_resolved": "4%"}, "mean coordination number": {"bar": "missed, with an error in a change of 13% (15% among films), against a bar of 10% and 69% for predicting no change", "least_change_taken_as_resolved": "17%"}}}, "atoms_in_the_cell": {"Hf": 3, "O": 68, "Si": 11, "Ta": 16}, "density_g_per_cm3": 5.763, "youngs_modulus_gpa": 95.044, "mean_coordination": 5.067, "mean_bond_length_angstrom": 1.853, "formation_energy_ev_per_atom": -3.062, "static_dielectric_constant": 11.225, "refractive_index": 1.867, "tauc_gap_ev": 4.983, "bulk_modulus_gpa": 70.66, "shear_modulus_gpa": 37.248, "electronic_dielectric_constant": 3.378, "hse06_gap_between_levels_at_gamma_ev": 4.828, "failures": [], "structure_from_the_learned_potential": {"cubic_cell_side_angstrom": 11.181, "positions_angstrom": {"Hf": [[1.932, 9.794, 4.101], [10.955, 1.752, 6.0], [8.794, 3.519, 3.333]], "O": [[9.977, 10.194, 0.456], [5.113, 1.569, 5.045], [1.077, 6.607, 1.462], [7.606, 9.367, 11.016], [3.962, 2.863, 8.769], [9.013, 3.472, 9.923], [3.577, 6.434, 5.725], [8.695, 2.714, 1.534], [5.913, 10.665, 3.545], [10.487, 4.88, 2.638], [5.577, 6.446, 4.037], [11.072, 9.078, 4.593], [7.817, 8.016, 4.463], [10.771, 7.829, 10.892], [3.748, 6.05, 2.239], [3.29, 9.62, 9.483], [6.301, 2.562, 9.872], [8.726, 5.471, 7.212], [2.01, 9.156, 6.063], [5.349, 8.774, 5.262], [10.062, 7.809, 6.606], [10.635, 4.985, 0.052], [10.894, 4.932, 8.671], [10.566, 2.868, 4.217], [7.697, 3.689, 5.001], [7.612, 1.587, 3.713], [3.373, 11.104, 4.535], [0.284, 4.308, 6.07], [8.972, 1.731, 6.321], [9.933, 7.584, 2.65], [3.641, 10.99, 1.118], [6.001, 5.16, 8.026], [8.029, 10.799, 2.021], [6.114, 2.722, 7.092], [6.851, 0.053, 6.057], [3.241, 7.314, 10.788], [3.091, 5.037, 7.801], [0.419, 2.833, 10.341], [0.579, 9.021, 8.692], [2.275, 3.761, 3.817], [8.511, 6.696, 0.44], [5.957, 1.215, 1.606], [2.338, 0.608, 8.514], [4.827, 0.47, 9.441], [3.97, 3.795, 5.602], [4.278, 10.62, 7.11], [1.679, 9.185, 0.626], [1.344, 10.955, 2.569], [0.157, 2.247, 7.84], [2.857, 8.58, 2.896], [4.074, 2.194, 0.109], [10.649, 11.142, 9.358], [11.054, 10.919, 6.465], [5.456, 8.136, 9.765], [6.54, 4.07, 0.783], [3.496, 7.536, 8.091], [6.721, 6.995, 6.494], [8.119, 0.825, 10.867], [7.647, 6.872, 9.083], [1.276, 0.216, 11.051], [7.765, 5.221, 2.831], [10.254, 6.015, 4.898], [1.156, 6.771, 7.045], [3.501, 1.852, 2.633], [5.977, 6.865, 0.953], [1.751, 1.699, 5.391], [4.954, 4.155, 3.219], [1.735, 6.069, 4.036]], "Si": [[10.558, 4.023, 9.975], [6.882, 0.47, 2.773], [3.876, 8.119, 9.525], [4.336, 1.264, 1.405], [6.324, 7.517, 5.02], [3.7, 10.891, 8.569], [8.425, 10.633, 0.473], [2.774, 6.47, 7.145], [7.297, 6.109, 7.695], [4.81, 2.017, 9.858], [2.045, 10.729, 1.151]], "Ta": [[0.338, 9.16, 6.81], [0.493, 4.632, 4.092], [0.179, 9.589, 10.502], [7.757, 2.708, 11.093], [3.344, 2.069, 4.498], [9.689, 7.78, 4.456], [0.748, 1.272, 9.294], [6.065, 5.281, 2.134], [2.68, 7.384, 1.423], [3.623, 5.348, 4.139], [5.212, 10.659, 5.397], [10.274, 6.518, 1.031], [7.225, 2.01, 5.735], [10.617, 5.754, 6.988], [4.675, 3.959, 7.43], [7.025, 7.612, 10.738]]}}, "structure_relaxed_by_dft": {"cubic_cell_side_angstrom": 11.163, "positions_angstrom": {"Hf": [[1.92, 9.79, 4.105], [10.926, 1.749, 5.993], [8.757, 3.519, 3.335]], "O": [[9.994, 10.202, 0.476], [5.111, 1.576, 5.049], [1.073, 6.602, 1.486], [7.621, 9.361, 11.012], [3.928, 2.857, 8.759], [9.02, 3.476, 9.882], [3.583, 6.416, 5.727], [8.673, 2.729, 1.525], [5.888, 10.658, 3.52], [10.458, 4.874, 2.618], [5.573, 6.41, 4.04], [11.076, 9.057, 4.59], [7.784, 8.0, 4.444], [10.745, 7.821, 10.889], [3.756, 6.034, 2.242], [3.278, 9.609, 9.475], [6.288, 2.579, 9.849], [8.694, 5.441, 7.205], [2.037, 9.144, 6.06], [5.321, 8.75, 5.238], [10.027, 7.778, 6.587], [10.648, 4.987, 0.04], [10.907, 4.932, 8.645], [10.539, 2.854, 4.193], [7.67, 3.7, 5.011], [7.588, 1.603, 3.715], [3.375, 11.092, 4.54], [0.257, 4.279, 6.046], [8.953, 1.745, 6.335], [9.92, 7.582, 2.65], [3.662, 10.959, 1.114], [5.975, 5.155, 8.027], [8.037, 10.801, 2.03], [6.074, 2.714, 7.099], [6.864, 0.044, 6.013], [3.238, 7.3, 10.78], [3.038, 5.018, 7.791], [0.437, 2.826, 10.326], [0.584, 8.985, 8.674], [2.272, 3.744, 3.798], [8.488, 6.661, 0.446], [5.966, 1.231, 1.587], [2.35, 0.614, 8.469], [4.829, 0.475, 9.43], [3.951, 3.788, 5.589], [4.304, 10.591, 7.105], [1.686, 9.162, 0.647], [1.354, 10.954, 2.567], [0.148, 2.253, 7.825], [2.853, 8.568, 2.922], [4.06, 2.197, 0.107], [10.641, 11.116, 9.344], [11.044, 10.898, 6.463], [5.451, 8.13, 9.744], [6.521, 4.074, 0.766], [3.47, 7.518, 8.089], [6.706, 6.994, 6.496], [8.122, 0.831, 10.842], [7.643, 6.86, 9.078], [1.307, 0.21, 11.018], [7.747, 5.211, 2.818], [10.231, 5.994, 4.869], [1.143, 6.779, 6.995], [3.512, 1.838, 2.632], [5.959, 6.888, 0.973], [1.733, 1.689, 5.375], [4.943, 4.121, 3.198], [1.741, 6.045, 4.035]], "Si": [[10.569, 4.02, 9.949], [6.875, 0.481, 2.763], [3.867, 8.106, 9.516], [4.343, 1.261, 1.395], [6.306, 7.496, 5.017], [3.703, 10.874, 8.554], [8.44, 10.628, 0.482], [2.755, 6.46, 7.134], [7.276, 6.099, 7.695], [4.8, 2.024, 9.84], [2.06, 10.711, 1.148]], "Ta": [[0.35, 9.124, 6.792], [0.482, 4.6, 4.072], [0.193, 9.569, 10.485], [7.76, 2.711, 11.056], [3.339, 2.065, 4.491], [9.659, 7.769, 4.459], [0.761, 1.27, 9.272], [6.037, 5.274, 2.124], [2.676, 7.383, 1.433], [3.615, 5.333, 4.133], [5.204, 10.636, 5.378], [10.251, 6.494, 1.047], [7.198, 2.014, 5.744], [10.581, 5.741, 6.967], [4.64, 3.964, 7.426], [7.015, 7.613, 10.73]]}}, "run_times": ["melt and quench on the learned potential PET-MAD-S 1.6 (with VASP's single points, to correct its pressure), 6 runs (98 to 102 atoms): 7,074 to 8,466 s each on 4 vCPUs (AMD EPYC).", "r²SCAN+rVV10 relaxation in VASP, 6 runs (98 to 102 atoms): 439 to 2,203 s each on 16 vCPUs (AMD EPYC).", "r²SCAN response to a field in VASP, 4 runs (98 to 102 atoms): 2,095 to 3,814 s each on 16 vCPUs (AMD EPYC).", "r²SCAN+rVV10 force constants in VASP, 4 runs (98 to 102 atoms): 851 to 990 s each on 16 vCPUs (AMD EPYC).", "r²SCAN+rVV10 elastic constants in VASP, with no result: 1,662 s on 16 vCPUs (AMD EPYC).", "HSE06 levels in VASP, 4 runs (98 to 102 atoms): 224 to 435 s each on 16 vCPUs (AMD EPYC).", "r²SCAN optical spectrum in VASP, 4 runs (98 to 102 atoms): 825 to 1,119 s each on 16 vCPUs (AMD EPYC).", "r²SCAN+rVV10 elastic constants in VASP, 5 runs (98 to 102 atoms): 1,368 to 1,551 s each on 16 vCPUs (AMD EPYC)."]}